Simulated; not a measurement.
{"fragment": "SiHI2", "formula": "SiHI2", "covered_by": "F*, 8 in the cell, or 5.1 a nm²", "face": "IrSi(011)", "about": "Part of a network of reactions for the thermal atomic layer deposition of IrSi on itself. The slab was cut from the crystal at rev-vdW-DF2's lattice (a = 5.556, b = 3.295, c = 6.265 Å), and is 7.4 Å thick, with its lowest 50% of atoms held and Si outermost. In rev-vdW-DF2 it had the lowest surface energy, by only 1 to 3%, of 38 endings of 9 low-index faces that aren't polar, each in its smallest cell, at chemical potentials midway between those of the film's equilibria with its two neighbouring solids. In rev-vdW-DF2's tests of this slab with Cl, CO and an adatom, a finer k-mesh than the energies' moved an energy of adsorption by up to 0.03 eV (1.6%), and more held layers by 0.07 eV (4.1%), where the percentages are of those energies' mean size.", "method": "Plane-wave PAW DFT in our DFT code. rev-vdW-DF2 made the structures and vibrations, from starts that learned potentials proposed, and r²SCAN+rVV10, optB88-vdW and RPBE are single points on those structures. optB88-vdW is close kin to rev-vdW-DF2, so their agreement shows little. RPBE has no dispersion, so it binds large fragments too weakly, to the slab and to each other. A star marks what is adsorbed. Energies are electronic, with no zero-point energy unless they say so. PET-MAD ran with D3 dispersion. The slab is Ir48Si48, with its lowest 48 atoms held, in a cell of 1.57 nm² by 22.5 Å, with a dipole correction. Its k-mesh is 2×2 shifted for structures and 2×2 shifted for energies, which are extrapolated from a Gaussian smearing of 0.2 eV. Each energy had a search for lower electronic states. rev-vdW-DF2's also tested for a magnet, and the other methods have spin only where it found one. In a bond or a structure the slab's atoms are marked (s) and the layer's (l), and z is from the slab's highest atom under the layer alone. Atoms count as bonded within 1.22 times the sum of their covalent radii plus 0.1 Å, and hollows of different stacking aren't told apart. Wavenumbers are with the slab held still, so by the reduced mass the stretch of a bond to one of its atoms is too low, by up to about half where that atom is much the lighter. The layer is held still too, so the stretch of a heavy atom's bond to one of its light atoms can be several times too low. The layer's copies are spectators, and whatever the equation names is added to them. Every structure has that same count, which stay whole on the slab but are arranged anew, and its energy is taken against the layer alone, as its own search arranged it, which needn't be the lowest way. What is added can squeeze the spectators into the rest of a small cell, which can cost more than on a wide face at this coverage. Only a metal atom that is added, bare or in a complex, may bond to spectators, and not if one of its ligands is their like. Any other bond to one counts as another species, and so as another step. Whether such a layer would form, or last at a process's temperature, isn't tested here.", "the_layer_alone_in_rev-vdW-DF2": {"copies_by_their_bonds": {"F to 1 Si": 8}}, "known_errors": ["Against 9 binding energies of H, O and small molecules on Ru, Rh and Ir, derived from measurements, the mean absolute error was 0.33 eV (29% of the mean size) in rev-vdW-DF2, 0.49 (43%) in r²SCAN+rVV10, 0.33 (29%) in optB88-vdW and 0.29 (25%) in RPBE. In rev-vdW-DF2, all of them were too strong. RPBE's error is mostly that of NH₃ and two alkanes, which it binds too weakly or not at all. In rev-vdW-DF2, 7 differences between them of over 0.2 eV (0.61 on average) were 25% off, and 100% had the right sign. So rev-vdW-DF2 missed our pass mark (0.2 eV and 25%, with differences under 50% off and 85% right in sign). Trends between faces are barely tested. No measured case had a halogen, a precursor or a large ligand, or was on Mo or a compound.", "That check is of clean faces. Among spectators only two values were checked, water's binding among O on Ru and CO's barrier to burning among O on Rh (with 0.44 of a layer, against the measured 0.5), and the mean absolute error was 0.18 eV (20% of the mean size) in rev-vdW-DF2, 0.33 (37%) in r²SCAN+rVV10, 0.18 (21%) in optB88-vdW and 0.27 (30%) in RPBE. These are too few for a pass.", "A lower arrangement may exist. A fragment that is no step's reactant has seldom had such a start.", "Of 161 random states and tops on covered faces, a search twice as long from another seed found one lower by over 0.1 eV for 29 (18%), by 1.12 eV at most, and only a higher one for 25. It found one for 1 of the 2 that had none.", "In 14 random cases with no spin in the narrower cells, VASP's r²SCAN+rVV10 gave the saddles' heights over their two ends within 0.008 eV of this program's on average (1.0% of their mean size), and 0.04 eV at worst."], "search": "The learned potential PET-MAD relaxed 64 starts, and then 32 changes to the lowest. Some were set aside, as it broke up (20 starts); a spectator rose out of contact with the slab (10 starts); it bonded to a spectator (6 starts); one of the slab's atoms left its site (1 start). Another learned potential relaxed the lowest again. DFT relaxed 2 of the proposed structures.", "reaction": "2 HI(g) + SiH4(g) → SiHI2* + 2.5 H2(g)", "its_energy_eV": {"covered": {"rev-vdW-DF2": -3.38, "r²SCAN+rVV10": -3.66, "optB88-vdW": -3.31, "RPBE": -1.61, "range": "2.05 eV, 69% of their mean size (0.35 eV without RPBE)", "signs": "agree"}, "clean": {"rev-vdW-DF2": -3.46, "r²SCAN+rVV10": -3.78, "optB88-vdW": -3.38, "RPBE": -2.31}}, "rise_from_the_clean_face_eV": {"rev-vdW-DF2": 0.09, "r²SCAN+rVV10": 0.12, "optB88-vdW": 0.07, "RPBE": 0.7, "range": "0.63 eV, 257% of their mean size (0.05 eV without RPBE)", "signs": "agree"}, "in_rev-vdW-DF2": {"bonded": "I to 1 Ir; Si to 2 Ir; I to 2 Ir", "bonded_on_the_clean_face": "Si to 2 Ir; H to 1 Ir; I to 1 Si", "bonds_to_the_slab_Å": {"I1–Ir(s)": [3.09], "Si2–Ir(s)": [2.29, 2.91], "I4–Ir(s)": [2.75, 2.8]}, "own_bonds_Å": {"I1–Si2": 2.48, "Si2–H3": 1.49, "Si2–I4": 2.78}, "bader_charge_e": 0.96, "bader_charges_e": {"I1": -0.28, "Si2": 1.81, "H3": -0.58, "I4": 0.01}, "work_function_eV": {"the_layer_alone": 6.68, "with_it": 5.89}, "wavenumbers_cm-1": "38 62 69 78 98 115 175 274 399 635 762 2155", "to_the_nearest_spectators_Å": ["Si2–F(l) 3.01", "I1–F(l) 3.04", "I4–F(l) 3.09"], "structure_Å": "I1 0.00 0.00 2.34; Si2 -0.46 2.20 1.30; H3 -1.07 2.93 2.45; I4 1.62 4.03 1.50; Ir(s) 0.83 0.43 -0.61; Ir(s) -1.26 2.36 -0.84; Ir(s) 3.01 3.78 -0.92; Ir(s) 0.35 4.86 -0.80; F(l) -3.27 1.14 1.64; F(l) 1.97 -2.17 1.54; F(l) 3.15 1.35 1.69"}, "doubts": ["Some of these results are doubtful; see the notes after them."], "notes_on_the_results": {"doubts": ["In rev-vdW-DF2 2 of 5 starts of SiHI2* on the clean face didn't stay as they were. The lowest of those became SiHI* + I*, 0.56 eV below the given state, which may be short-lived."]}, "run_times": ["a search for a fragment's layers with the learned potential PET-MAD (120 atoms): 2,787 s on 16 vCPUs (AMD EPYC).", "anneals by molecular dynamics, and relaxations with a learned potential, and not DFT (104 atoms): 129 s on one shared H100.", "relaxations with a learned potential, and not DFT, 2 runs (104 to 108 atoms): 1 to 2 s each on one shared H100.", "rev-vdW-DF2 relaxation of a slab in our DFT code, 4 runs (104 to 108 atoms): 98 to 348 s each on 16 vCPUs (AMD EPYC, Intel Xeon).", "rev-vdW-DF2 single point on a slab in our DFT code, with a search for lower electronic states, 3 runs (104 to 108 atoms): 74 to 324 s each on 16 vCPUs (AMD EPYC, Intel Xeon).", "a search for a fragment's poses with the learned potential PET-MAD (100 atoms): 560 s on 16 vCPUs (Intel Xeon).", "a search for a fragment's poses among spectators with the learned potential PET-MAD (108 atoms): 409 s on 16 vCPUs (AMD EPYC).", "r²SCAN+rVV10 single point on a slab in our DFT code, with a search for lower electronic states, 2 runs (104 to 108 atoms): 170 to 221 s each on 16 vCPUs (AMD EPYC, Intel Xeon).", "optB88-vdW single point on a slab in our DFT code, with a search for lower electronic states, 2 runs (104 to 108 atoms): 47 to 84 s each on 16 vCPUs (AMD EPYC, Intel Xeon).", "RPBE single point on a slab in our DFT code, with a search for lower electronic states, 2 runs (104 to 108 atoms): 28 to 49 s each on 16 vCPUs (AMD EPYC).", "rev-vdW-DF2 force constants of an adsorbate by finite differences in our DFT code (108 atoms): 371 s on 16 vCPUs (AMD EPYC)."]}